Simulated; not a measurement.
{"material": "WSi₂ on O-terminated diamond(110)", "family": "contacts to diamond", "design": {"semiconductor": "diamond", "face": "(110)", "contact": "WSi2", "termination": "O"}, "name": "WSi₂ on O-terminated diamond(110)", "semiconductor": "diamond", "semiconductor_face": "(110)", "contact": "WSi2", "contact_structure": "MoSi₂ type", "contact_space_group": "I4/mmm", "spin": "none, so any magnetic order is left out", "terminating_element": "O", "segregated_element": null, "method": "Periodic cells of alternating semiconductor and contact, each with two interfaces and its own orientation of the contact, which takes the strain. The learned potential PET-MAD chose each cell's endings and arrangement. Our DFT code then relaxed all but the semiconductor's middle in r²SCAN (PAW, 480 eV). A barrier joins r²SCAN's Fermi level to the bulk's HSE06 band edges through the electrostatic potential in that middle, with spin–orbit coupling in the valence edge. It and the interface energy are means of the cell's two interfaces. The interface energy is against the bulk semiconductor and the strained contact, whose strain energy is the learned potential's, at the chemical potentials given, which are in the middle of any range that is left free, and against the pure element for any added atoms. That with no reservoir has each cell at the potentials that favour it least, of those that the two crystals allow. A relaxation has settled once its forces are under 0.12 eV/Å and the next step promises under 0.03 eV, or once they are under 0.35 eV/Å and two steps have gained under 0.03 eV.", "check_against_measurements": {"summary": "This method failed its comparison with measurements on such contacts. Against published hole barriers of 38 contacts on bare or terminated diamond, it was 0.62 eV off (root mean square), and 0.31 eV too high on average. The difference between two contacts or terminations was 0.66 eV off, which ties with the 0.67 eV of predicting none. Compounds and interface energies are unchecked. That comparison came before terminated faces were made to keep their order, and a rerun of most of those cases was no better. The calculated gap is 5.30 eV, against a measured 5.47 (as quoted by Baumann and Nemanich, Journal of Applied Physics 83, 2072, 1998). So these values are this method's, and aren't known to be a real contact's.", "properties": {}}, "notes": ["with one cell, the barrier is that of the arrangement found, and another search could give a different one", "every interface is clean and at 0 K; the search lets the outer 3 to 4 Å of each crystal mix, which for a reactive metal can take up most or all of the contact, as that may be only 11 Å thick", "the search is short and can miss the lowest arrangement, and the barriers have no image lowering or band bending", "the k-mesh is shifted to leave out the zone's centre, so states at a band's very edge aren't sampled; a negative barrier means that the Fermi level lies in the band, and its size is rough", "VASP supplied the band edges' small steps from the k-mesh to the true extrema, and the spin–orbit shift", "each face has one terminating atom for each of its outer atoms, and the search favoured arrangements that keep that layer on it under the contact"], "electron_barrier_eV": 3.66, "hole_barrier_eV": 1.64, "hse06_band_gap_eV": 5.3, "interface_energy_J_per_m2": 0.01, "interface_energy_with_no_reservoir_J_per_m2": 0.36, "values_are": "means over the cells", "cells_without_a_result": 0, "barrier_standard_error_eV": 0.52, "barrier_standard_error_is": "from the 0.52 eV by which such a contact's cells usually scatter", "chemical_potentials_against_the_elements_eV": {"C": 0.0, "W": -0.47, "Si": -0.23}, "cells": [{"contact_face": "(001)", "contact_strains_percent": [5.2, -0.8], "area_angstrom2": 53.8, "formula": "C192O24Si30W20", "electron_barrier_eV": 3.66, "hole_barrier_eV": 1.64, "interface_energy_J_per_m2": 0.01, "k_mesh": [4, 4, 1], "largest_force_eV_per_angstrom": 0.15, "relaxation_settled": true, "thickest_mixed_layer_angstrom": 0.0, "contact_atoms": 50, "contact_atoms_over_3.6_angstrom_from_the_semiconductors": 40, "structure_from_the_learned_potential": {"lattice_angstrom": [[0.0, 7.121, 0.0], [-7.553, 0.0, 0.0], [0.818, 3.141, 35.991]], "species": ["Si", "Si", "Si", "Si", "Si", "Si", "Si", "Si", "Si", "Si", "W", "W", "W", "W", "W", "O", "O", "O", "O", "O", "O", "O", "O", "O", "O", "O", "O", "C", "C", "C", "C", "C", "C", "C", "C", "C", "C", "C", "C", "C", "C", "C", "C", "C", "C", "C", "C", "C", "C", "C", "C", "C", "C", "C", "C", "C", "C", "C", "C", "C", "C", "C", "C", "C", "C", "C", "C", "C", "C", "C", "C", "C", "C", "C", "C", "C", "C", "C", "C", "C", "C", "C", "C", "C", "C", "C", "C", "C", "C", "C", "C", "C", "C", "C", "C", "C", "C", "C", "C", "C", "C", "C", "C", "C", "C", "C", "C", "C", "C", "C", "C", "C", "C", "C", "C", "C", "C", "C", "C", "C", "C", "C", "C", "C", "C", "C", "C", "C", "C", "C", "C", "C", "C", "C", "C", "C", "C", "C", "C", "C", "C", "C", "C", "C", "C", "C", "C", "C", "C", "C", "C", "C", "C", "C", "C", "C", "C", "C", "C", "C", "C", "C", "C", "C", "C", "C", "C", "C", "C", "C", "C", "C", "C", "C", "C", "C", "C", "C", "C", "C", "C", "C", "C", "C", "C", "C", "C", "C", "C", "C", "C", "C", "C", "C", "C", "C", "C", "C", "C", "C", "C", "C", "C", "C", "C", "C", "C", "C", "C", "C", "C", "C", "C", "C", "C", "C", "C", "C", "C", "O", "O", "O", "O", "O", "O", "O", "O", "O", "O", "O", "O", "W", "W", "W", "W", "W", "Si", "Si", "Si", "Si", "Si", "Si", "Si", "Si", "Si", "Si", "W", "W", "W", "W", "W", "Si", "Si", "Si", "Si", "Si", "Si", "Si", "Si", "Si", "Si", "W", "W", "W", "W", "W"], "cartesian_positions_angstrom": [[-4.528, 5.781, -14.78], [-6.111, 1.61, -14.769], [-3.128, 2.935, -14.757], [-1.499, 0.11, -14.733], [-0.022, 4.445, -14.733], [-5.362, 3.762, -13.502], [-3.801, 0.626, -13.47], [-0.968, 2.365, -13.432], [-6.658, 6.676, -13.437], [-2.174, 4.957, -13.389], [-6.336, 1.887, -12.178], [-1.324, 0.154, -12.165], [-4.304, 5.626, -12.12], [-3.483, 2.606, -12.12], [-7.469, 4.629, -11.968], [-7.514, 6.404, -10.927], [-2.626, 6.407, -10.918], [-0.021, 2.874, -10.908], [-5.084, 2.885, -10.891], [-5.036, 6.59, -10.688], [-2.402, 3.032, -10.68], [-3.683, 1.174, -10.62], [-1.229, 4.633, -10.521], [-3.888, 4.613, -10.466], [-6.359, 1.01, -10.452], [-6.242, 4.601, -10.433], [-1.272, 1.006, -10.421], [-2.536, 6.168, -9.485], [-5.033, 2.601, -9.47], [-7.562, 6.187, -9.454], [-7.547, 2.627, -9.45], [-3.76, 1.775, -9.415], [-1.261, 5.348, -9.394], [-2.498, 2.624, -9.386], [-5.04, 6.192, -9.374], [-6.294, 1.774, -9.359], [-1.248, 1.762, -9.345], [-3.791, 5.328, -9.339], [-6.307, 5.351, -9.337], [-2.524, 0.011, -8.225], [-5.04, 3.573, -8.217], [-7.557, 0.016, -8.204], [-7.561, 3.581, -8.214], [-3.777, 0.878, -8.19], [-5.039, 0.019, -8.183], [-2.508, 3.573, -8.181], [-1.26, 4.456, -8.161], [-6.303, 4.442, -8.147], [-3.777, 4.432, -8.149], [-6.302, 0.888, -8.148], [-1.257, 0.878, -8.143], [-5.04, 2.663, -6.944], [-3.777, 1.781, -6.935], [-2.521, 6.228, -6.938], [-7.55, 6.221, -6.931], [-7.554, 2.67, -6.93], [-2.513, 2.666, -6.92], [-5.034, 6.225, -6.92], [-1.261, 5.344, -6.918], [-6.294, 5.334, -6.906], [-3.774, 5.332, -6.907], [-6.3, 1.777, -6.912], [-1.255, 1.775, -6.908], [-5.04, 3.557, -5.672], [-2.523, 0.006, -5.672], [-7.552, 3.562, -5.666], [-5.035, 0.001, -5.665], [-3.78, 0.896, -5.67], [-2.519, 3.564, -5.664], [-7.554, -0.005, -5.666], [-6.295, 4.452, -5.655], [-1.257, 4.452, -5.661], [-3.782, 4.448, -5.652], [-1.258, 0.888, -5.66], [-6.298, 0.89, -5.658], [-5.034, 2.67, -4.408], [-2.523, 6.233, -4.408], [-7.55, 2.67, -4.405], [-3.772, 1.783, -4.405], [-5.037, 6.23, -4.404], [-2.51, 2.672, -4.405], [-7.561, 6.224, -4.403], [-1.253, 1.776, -4.405], [-3.779, 5.341, -4.4], [-1.269, 5.339, -4.403], [-6.292, 1.778, -4.402], [-6.297, 5.341, -4.4], [0.0, 0.0, -3.147], [-1.259, 4.451, -3.147], [0.0, 3.561, -3.147], [-1.259, 0.89, -3.147], [-5.036, 0.0, -3.147], [-6.294, 4.451, -3.147], [-5.036, 3.561, -3.147], [-6.294, 0.89, -3.147], [-2.518, 0.0, -3.147], [-3.777, 4.451, -3.147], [-2.518, 3.561, -3.147], [-3.777, 0.89, -3.147], [-6.294, 1.78, -1.888], [0.0, 6.231, -1.888], [-6.294, 5.341, -1.888], [0.0, 2.67, -1.888], [-3.777, 1.78, -1.888], [-5.036, 6.231, -1.888], [-3.777, 5.341, -1.888], [-5.036, 2.67, -1.888], [-1.259, 1.78, -1.888], [-2.518, 6.231, -1.888], [-1.259, 5.341, -1.888], [-2.518, 2.67, -1.888], [-5.036, 3.561, -0.629], [-6.294, 0.89, -0.629], [-5.036, 0.0, -0.629], [-6.294, 4.451, -0.629], [-2.518, 3.561, -0.629], [-3.777, 0.89, -0.629], [-2.518, 0.0, -0.629], [-3.777, 4.451, -0.629], [0.0, 3.561, -0.629], [-1.259, 0.89, -0.629], [0.0, 0.0, -0.629], [-1.259, 4.451, -0.629], [-3.777, 5.341, 0.629], [-5.036, 2.67, 0.629], [-3.777, 1.78, 0.629], [-5.036, 6.231, 0.629], [-1.259, 5.341, 0.629], [-2.518, 2.67, 0.629], [-1.259, 1.78, 0.629], [-2.518, 6.231, 0.629], [-6.294, 5.341, 0.629], [-7.553, 2.67, 0.629], [-6.294, 1.78, 0.629], [-7.553, 6.231, 0.629], [-2.518, 0.0, 1.888], [-3.777, 4.451, 1.888], [-2.518, 3.561, 1.888], [-3.777, 0.89, 1.888], [0.0, 0.0, 1.888], [-1.259, 4.451, 1.888], [0.0, 3.561, 1.888], [-1.259, 0.89, 1.888], [-5.036, 0.0, 1.888], [-6.294, 4.451, 1.888], [-5.036, 3.561, 1.888], [-6.294, 0.89, 1.888], [-1.259, 1.78, 3.147], [-2.518, 6.231, 3.147], [-1.259, 5.341, 3.147], [-2.518, 2.67, 3.147], [-6.294, 1.78, 3.147], [-7.553, 6.231, 3.147], [-6.294, 5.341, 3.147], [-7.553, 2.67, 3.147], [-3.777, 1.78, 3.147], [-5.036, 6.231, 3.147], [-3.777, 5.341, 3.147], [-5.036, 2.67, 3.147], [-6.294, 4.448, 4.401], [-1.262, 4.452, 4.402], [-1.264, 0.892, 4.401], [-2.519, 3.558, 4.402], [-6.299, 0.891, 4.4], [-5.033, 3.56, 4.41], [-3.776, 4.45, 4.399], [-5.036, 7.126, 4.4], [-3.778, 0.895, 4.408], [-7.556, 3.562, 4.407], [-7.559, 0.003, 4.404], [-2.522, 0.001, 4.411], [-1.261, 5.343, 5.654], [-6.293, 1.781, 5.655], [-6.294, 5.336, 5.659], [-3.78, 5.344, 5.648], [-1.256, 1.779, 5.655], [-2.518, 2.667, 5.664], [-5.039, 6.234, 5.659], [-7.552, 6.227, 5.664], [-2.521, 6.23, 5.674], [-3.78, 1.782, 5.671], [-7.553, 2.668, 5.666], [-5.036, 2.672, 5.676], [-1.26, 4.458, 6.902], [-6.299, 0.894, 6.905], [-3.772, 4.461, 6.9], [-1.254, 0.894, 6.91], [-2.517, 3.564, 6.917], [-6.297, 4.447, 6.918], [-5.038, 0.009, 6.917], [-3.773, 0.89, 6.932], [0.0, 7.122, 6.928], [-7.559, 3.565, 6.928], [-5.029, 3.571, 6.94], [-2.511, 0.009, 6.939], [-6.296, 1.792, 8.142], [-1.257, 5.348, 8.142], [-3.783, 5.356, 8.144], [-1.254, 1.785, 8.143], [-6.294, 5.338, 8.16], [-2.518, 2.652, 8.179], [-5.046, 6.222, 8.177], [-3.784, 1.798, 8.186], [0.004, 2.651, 8.204], [-2.519, 6.218, 8.21], [-7.551, 6.207, 8.212], [-5.037, 2.666, 8.228], [-1.254, 4.447, 9.334], [-6.306, 0.911, 9.346], [-3.772, 4.466, 9.339], [-1.256, 0.9, 9.354], [-2.521, 3.603, 9.369], [-5.053, 0.054, 9.38], [-6.301, 4.439, 9.384], [-3.79, 0.9, 9.411], [-7.557, 0.044, 9.448], [-0.001, 3.606, 9.448], [-2.518, 0.071, 9.466], [-5.025, 3.623, 9.491], [-6.284, 1.67, 10.422], [-1.308, 5.205, 10.428], [-1.197, 1.664, 10.451], [-3.677, 5.184, 10.465], [-6.333, 5.153, 10.514], [-3.868, 1.494, 10.622], [-5.152, 6.773, 10.679], [-2.534, 3.21, 10.685], [-2.476, 6.911, 10.894], [-7.532, 6.927, 10.914], [-4.928, 3.393, 10.929], [-0.051, 3.39, 10.926], [-0.085, 5.162, 11.967], [-4.079, 0.078, 12.119], [-3.252, 4.18, 12.123], [-6.24, 2.527, 12.163], [-1.223, 0.792, 12.183], [-5.387, 4.847, 13.389], [-0.913, 3.129, 13.431], [-6.591, 0.315, 13.43], [-3.743, 2.056, 13.464], [-2.199, 6.041, 13.503], [-7.537, 5.358, 14.727], [-6.06, 2.569, 14.731], [-4.429, 6.867, 14.754], [-1.448, 1.07, 14.768], [-3.036, 4.024, 14.779], [-3.746, 1.861, 16.058], [-2.229, 6.11, 16.089], [-0.752, 3.257, 16.053], [-6.759, 0.407, 16.046], [-5.271, 4.708, 16.032], [-1.481, 1.133, 17.347], [-7.526, 5.4, 17.334], [-6.016, 2.557, 17.321], [-4.508, 6.828, 17.322], [-2.984, 3.976, 17.345], [-3.758, 1.844, 18.644], [-2.235, 6.114, 18.666], [-0.726, 3.264, 18.667], [-6.77, 0.42, 18.653], [-5.261, 4.689, 18.641], [-5.994, 2.566, 19.934], [-4.518, 6.835, 19.901], [-3.001, 3.962, 19.931], [-1.476, 1.114, 19.958], [-7.539, 5.416, 19.944]]}, "structure_relaxed_in_r2scan": {"lattice_angstrom": [[0.0, 7.121, 0.0], [-7.553, 0.0, 0.0], [0.832, 3.147, 36.009]], "species": ["Si", "Si", "Si", "Si", "Si", "Si", "Si", "Si", "Si", "Si", "W", "W", "W", "W", "W", "O", "O", "O", "O", "O", "O", "O", "O", "O", "O", "O", "O", "C", "C", "C", "C", "C", "C", "C", "C", "C", "C", "C", "C", "C", "C", "C", "C", "C", "C", "C", "C", "C", "C", "C", "C", "C", "C", "C", "C", "C", "C", "C", "C", "C", "C", "C", "C", "C", "C", "C", "C", "C", "C", "C", "C", "C", "C", "C", "C", "C", "C", "C", "C", "C", "C", "C", "C", "C", "C", "C", "C", "C", "C", "C", "C", "C", "C", "C", "C", "C", "C", "C", "C", "C", "C", "C", "C", "C", "C", "C", "C", "C", "C", "C", "C", "C", "C", "C", "C", "C", "C", "C", "C", "C", "C", "C", "C", "C", "C", "C", "C", "C", "C", "C", "C", "C", "C", "C", "C", "C", "C", "C", "C", "C", "C", "C", "C", "C", "C", "C", "C", "C", "C", "C", "C", "C", "C", "C", "C", "C", "C", "C", "C", "C", "C", "C", "C", "C", "C", "C", "C", "C", "C", "C", "C", "C", "C", "C", "C", "C", "C", "C", "C", "C", "C", "C", "C", "C", "C", "C", "C", "C", "C", "C", "C", "C", "C", "C", "C", "C", "C", "C", "C", "C", "C", "C", "C", "C", "C", "C", "C", "C", "C", "C", "C", "C", "C", "C", "C", "C", "C", "C", "C", "O", "O", "O", "O", "O", "O", "O", "O", "O", "O", "O", "O", "W", "W", "W", "W", "W", "Si", "Si", "Si", "Si", "Si", "Si", "Si", "Si", "Si", "Si", "W", "W", "W", "W", "W", "Si", "Si", "Si", "Si", "Si", "Si", "Si", "Si", "Si", "Si", "W", "W", "W", "W", "W"], "cartesian_positions_angstrom": [[-4.518, 5.782, -14.796], [-6.128, 1.607, -14.803], [-3.11, 2.914, -14.772], [-1.507, 0.101, -14.763], [-0.032, 4.436, -14.755], [-5.356, 3.796, -13.497], [-3.913, 0.66, -13.485], [-0.903, 2.305, -13.46], [-6.694, 6.668, -13.45], [-2.198, 4.947, -13.394], [-6.289, 1.859, -12.182], [-1.342, 0.111, -12.145], [-4.287, 5.653, -12.08], [-3.474, 2.602, -12.101], [-7.486, 4.634, -11.951], [-7.517, 6.393, -10.956], [-2.618, 6.369, -10.907], [-0.014, 2.855, -10.979], [-5.078, 2.89, -10.91], [-5.026, 6.602, -10.658], [-2.446, 3.077, -10.659], [-3.667, 1.196, -10.654], [-1.184, 4.599, -10.474], [-3.915, 4.628, -10.449], [-6.354, 1.009, -10.466], [-6.263, 4.594, -10.441], [-1.289, 0.988, -10.44], [-2.534, 6.168, -9.479], [-5.032, 2.607, -9.477], [-7.564, 6.194, -9.437], [-7.543, 2.628, -9.458], [-3.759, 1.77, -9.431], [-1.255, 5.347, -9.377], [-2.493, 2.632, -9.384], [-5.041, 6.198, -9.364], [-6.293, 1.779, -9.374], [-1.242, 1.764, -9.371], [-3.792, 5.331, -9.329], [-6.313, 5.35, -9.347], [-2.52, 0.013, -8.232], [-5.038, 3.572, -8.224], [-7.554, 0.024, -8.21], [-7.554, 3.581, -8.217], [-3.774, 0.878, -8.195], [-5.036, 0.018, -8.179], [-2.512, 3.573, -8.176], [-1.257, 4.45, -8.151], [-6.3, 4.447, -8.149], [-3.776, 4.434, -8.143], [-6.294, 0.891, -8.151], [-1.255, 0.884, -8.152], [-5.036, 2.663, -6.947], [-3.773, 1.779, -6.934], [-2.518, 6.228, -6.944], [-7.553, 6.228, -6.934], [-7.555, 2.665, -6.936], [-2.513, 2.667, -6.923], [-5.035, 6.229, -6.917], [-1.258, 5.342, -6.915], [-6.296, 5.338, -6.906], [-3.776, 5.336, -6.908], [-6.297, 1.78, -6.914], [-1.258, 1.774, -6.91], [-5.037, 3.558, -5.674], [-2.518, 0.001, -5.675], [-7.552, 3.561, -5.67], [-5.036, -0.001, -5.663], [-3.777, 0.89, -5.67], [-2.519, 3.56, -5.663], [-7.551, 0.0, -5.668], [-6.294, 4.451, -5.658], [-1.258, 4.449, -5.662], [-3.779, 4.45, -5.658], [-1.257, 0.888, -5.66], [-6.294, 0.892, -5.66], [-5.035, 2.668, -4.41], [-2.518, 6.23, -4.409], [-7.555, 2.669, -4.408], [-3.774, 1.78, -4.409], [-5.033, 6.23, -4.404], [-2.516, 2.67, -4.405], [-7.555, 6.228, -4.407], [-1.259, 1.777, -4.404], [-3.775, 5.338, -4.404], [-1.26, 5.337, -4.407], [-6.295, 1.78, -4.405], [-6.294, 5.34, -4.403], [0.0, 0.0, -3.147], [-1.259, 4.451, -3.147], [0.0, 3.561, -3.147], [-1.259, 0.89, -3.147], [-5.036, 0.0, -3.147], [-6.294, 4.451, -3.147], [-5.036, 3.561, -3.147], [-6.294, 0.89, -3.147], [-2.518, 0.0, -3.147], [-3.777, 4.451, -3.147], [-2.518, 3.561, -3.147], [-3.777, 0.89, -3.147], [-6.294, 1.78, -1.888], [0.0, 6.231, -1.888], [-6.294, 5.341, -1.888], [0.0, 2.67, -1.888], [-3.777, 1.78, -1.888], [-5.036, 6.231, -1.888], [-3.777, 5.341, -1.888], [-5.036, 2.67, -1.888], [-1.259, 1.78, -1.888], [-2.518, 6.231, -1.888], [-1.259, 5.341, -1.888], [-2.518, 2.67, -1.888], [-5.036, 3.561, -0.629], [-6.294, 0.89, -0.629], [-5.036, 0.0, -0.629], [-6.294, 4.451, -0.629], [-2.518, 3.561, -0.629], [-3.777, 0.89, -0.629], [-2.518, 0.0, -0.629], [-3.777, 4.451, -0.629], [0.0, 3.561, -0.629], [-1.259, 0.89, -0.629], [0.0, 0.0, -0.629], [-1.259, 4.451, -0.629], [-3.777, 5.341, 0.629], [-5.036, 2.67, 0.629], [-3.777, 1.78, 0.629], [-5.036, 6.231, 0.629], [-1.259, 5.341, 0.629], [-2.518, 2.67, 0.629], [-1.259, 1.78, 0.629], [-2.518, 6.231, 0.629], [-6.294, 5.341, 0.629], [-7.553, 2.67, 0.629], [-6.294, 1.78, 0.629], [-7.553, 6.231, 0.629], [-2.518, 0.0, 1.888], [-3.777, 4.451, 1.888], [-2.518, 3.561, 1.888], [-3.777, 0.89, 1.888], [0.0, 0.0, 1.888], [-1.259, 4.451, 1.888], [0.0, 3.561, 1.888], [-1.259, 0.89, 1.888], [-5.036, 0.0, 1.888], [-6.294, 4.451, 1.888], [-5.036, 3.561, 1.888], [-6.294, 0.89, 1.888], [-1.259, 1.78, 3.147], [-2.518, 6.231, 3.147], [-1.259, 5.341, 3.147], [-2.518, 2.67, 3.147], [-6.294, 1.78, 3.147], [-7.553, 6.231, 3.147], [-6.294, 5.341, 3.147], [-7.553, 2.67, 3.147], [-3.777, 1.78, 3.147], [-5.036, 6.231, 3.147], [-3.777, 5.341, 3.147], [-5.036, 2.67, 3.147], [-6.296, 4.452, 4.404], [-1.261, 4.455, 4.405], [-1.26, 0.891, 4.405], [-2.518, 3.56, 4.404], [-6.294, 0.892, 4.404], [-5.037, 3.562, 4.409], [-3.777, 4.451, 4.402], [-5.035, 7.123, 4.404], [-3.777, 0.892, 4.409], [-7.556, 3.563, 4.407], [-7.553, 0.002, 4.408], [-2.519, 0.002, 4.41], [-1.259, 5.342, 5.661], [-6.295, 1.78, 5.661], [-6.294, 5.339, 5.66], [-3.778, 5.341, 5.655], [-1.257, 1.78, 5.659], [-2.518, 2.669, 5.663], [-5.036, 6.234, 5.661], [-7.552, 6.23, 5.67], [-2.519, 6.232, 5.673], [-3.778, 1.78, 5.672], [-7.553, 2.671, 5.669], [-5.036, 2.67, 5.675], [-1.259, 4.454, 6.909], [-6.295, 0.894, 6.912], [-3.776, 4.456, 6.907], [-1.256, 0.891, 6.913], [-2.518, 3.56, 6.918], [-6.295, 4.45, 6.914], [-5.037, 0.004, 6.922], [-3.777, 0.889, 6.935], [0.001, 7.126, 6.935], [-7.555, 3.565, 6.934], [-5.034, 3.565, 6.944], [-2.514, 0.005, 6.947], [-6.298, 1.788, 8.152], [-1.252, 5.347, 8.15], [-3.78, 5.357, 8.143], [-1.258, 1.778, 8.151], [-6.295, 5.341, 8.151], [-2.516, 2.651, 8.18], [-5.042, 6.22, 8.177], [-3.778, 1.792, 8.195], [0.001, 2.647, 8.211], [-2.517, 6.218, 8.224], [-7.55, 6.212, 8.217], [-5.033, 2.657, 8.231], [-1.24, 4.442, 9.346], [-6.31, 0.906, 9.37], [-3.762, 4.461, 9.329], [-1.26, 0.89, 9.374], [-2.512, 3.594, 9.364], [-5.06, 0.038, 9.385], [-6.298, 4.447, 9.38], [-3.794, 0.9, 9.43], [-7.562, 0.042, 9.458], [0.012, 3.599, 9.437], [-2.521, 0.063, 9.477], [-5.02, 3.624, 9.479], [-6.263, 1.682, 10.44], [-1.289, 5.198, 10.44], [-1.197, 1.66, 10.465], [-3.638, 5.164, 10.449], [-6.366, 5.196, 10.476], [-3.884, 1.473, 10.654], [-5.107, 6.712, 10.66], [-2.527, 3.191, 10.659], [-2.475, 6.901, 10.91], [-7.537, 6.938, 10.98], [-4.935, 3.424, 10.906], [-0.036, 3.4, 10.957], [-0.066, 5.158, 11.951], [-4.079, 0.068, 12.101], [-3.267, 4.139, 12.08], [-6.21, 2.56, 12.145], [-1.264, 0.812, 12.182], [-5.356, 4.846, 13.394], [-0.858, 3.125, 13.45], [-6.651, 0.367, 13.461], [-3.642, 2.01, 13.485], [-2.197, 5.996, 13.497], [-7.521, 5.357, 14.755], [-6.046, 2.57, 14.763], [-4.443, 6.878, 14.772], [-1.426, 1.064, 14.803], [-3.036, 4.01, 14.796], [-3.729, 1.859, 16.064], [-2.216, 6.102, 16.08], [-0.75, 3.253, 16.056], [-6.734, 0.396, 16.052], [-5.265, 4.713, 16.033], [-1.462, 1.118, 17.349], [-7.52, 5.397, 17.337], [-6.009, 2.561, 17.324], [-4.483, 6.837, 17.331], [-2.988, 3.976, 17.348], [-3.733, 1.842, 18.661], [-2.238, 6.102, 18.677], [-0.712, 3.258, 18.684], [-6.754, 0.422, 18.672], [-5.259, 4.7, 18.66], [-5.972, 2.566, 19.952], [-4.505, 6.837, 19.928], [-2.992, 3.959, 19.945], [-1.456, 1.106, 19.975], [-7.54, 5.422, 19.957]]}}], "notes_on_the_results": {"notes": ["the search could add or remove atoms at the chemical potentials given, as if from a reservoir, and the interface energy includes what that gained; had the two crystals been their only source, with pure elements left over, the same cells would give 0.36 J/m², or less if those elements reacted in turn"]}, "run_times": ["structure search with the learned potential PET-MAD, 4 runs (248 to 266 atoms): 1,761 to 2,221 s each on 16 vCPUs (AMD EPYC).", "r²SCAN relaxation in our DFT code (266 atoms): 393 s on 16 vCPUs (AMD EPYC).", "r²SCAN single point in our DFT code (266 atoms): 509 s on 16 vCPUs (AMD EPYC)."]}